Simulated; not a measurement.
{"formula": "KMgH9C2O10", "space_group": "P-1", "property": "lattice thermal conductivity", "of": {"temperature_K": 300}, "method": {"name": "harmonic phonons by finite displacements in r²SCAN", "program": "Our DFT code for the forces and phonopy 4.13 for the interpolation, with our own scripts for the force constants and sums", "known_error": "In our tests of r²SCAN, 11 of 136 crystals with a measured structure had an imaginary mode, and in 7 crystals whose lowest mode was at 20i to 73i cm⁻¹, VASP's lay within 9 cm⁻¹ of it."}, "notes": ["The remaining notes are on the crystal's structure and ground state.", "The gap in r²SCAN is typically 20 to 30% too narrow, by our tests."], "caution": "Some of these results are doubtful; see the notes after them.", "structure": {"cell": {"a": 5.305, "b": 6.669, "c": 6.985, "alpha": 116.32, "beta": 90.55, "gamma": 107.5}, "sites": [["K", "1a", 0, 0, 0], ["Mg", "1h", 0.5, 0.5, 0.5], ["H", "1c", 0, 0.5, 0], ["H", "2i", 0.0034, 0.668, 0.4256], ["H", "2i", 0.195, 0.2061, 0.5991], ["H", "2i", 0.3639, 0.7472, 0.8734], ["H", "2i", 0.4245, 0.9176, 0.7609], ["C", "2i", 0.3722, 0.6938, 0.2024], ["O", "2i", 0.1374, 0.2714, 0.51], ["O", "2i", 0.1983, 0.6721, 0.0524], ["O", "2i", 0.2927, 0.5681, 0.2986], ["O", "2i", 0.3919, 0.1597, 0.7564], ["O", "2i", 0.4629, 0.7847, 0.7682]], "relaxed_in": "r²SCAN", "starting_structure": "a calculated one from the Materials Project"}, "values": {"conductivity_W_per_m_K": null}, "ground_state": {"method": "r²SCAN", "program": "our DFT code", "energy_above_hull_meV_per_atom": 1, "magnetic_order": "none"}, "notes_on_the_results": {"notes": ["No conductivity was calculated, since the Boltzmann equation needs every phonon to be real.", "There are imaginary modes at 8 of the 8 wavevectors that were calculated. The lowest calculated mode is 505i cm⁻¹ at Γ. It has 72% of its kinetic energy on H, 13% on C and 12% on O. H moves furthest. So the crystal would distort at 0 K, unless zero-point motion prevents it. Heat can make such a structure stable, which harmonic phonons can't show."]}, "run_times": {"this_property": ["Our DFT code, r²SCAN single point, 79 runs (23 atoms, 64 k-points): 12 to 24 s each on 4 vCPUs (AMD EPYC), summing to 22 min.", "Our DFT code, r²SCAN single point, 255 runs (46 atoms, 32 k-points): 7 to 15 s each on 16 vCPUs (AMD EPYC), summing to 49 min.", "Our DFT code, r²SCAN DFPT permittivity and Born charges with their ground state (23 atoms, 60 k-points, further k-points of its own for the field's response): 11 s on 16 vCPUs (AMD EPYC).", "phonopy, phonon spectrum and thermal properties from given force constants (23 atoms): 20 s on 4 vCPUs (AMD EPYC).", "phonopy, phonon density of states from given force constants (23 atoms): 9 s on 4 vCPUs (AMD EPYC).", "Together these used 14 vCPU-hours."]}}